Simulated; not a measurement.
{"what": "The passage of one Al atom through monolayer 1T-HfSe₂ with one Se vacancy in the upper face.", "series": ["Metals through monolayer 1T-HfSe₂ with one Se vacancy in the upper face (the metal changes)", "Al through openings in monolayer 1T-HfSe₂ (the opening changes)", "Al through sheets with one chalcogen vacancy in the upper face (the sheet changes)"], "method": "Plane-wave PAW DFT in our DFT code, with a smooth cutoff about 450 eV, Gaussian smearing of 0.01 eV, a dipole correction and a search for lower electronic states at each minimum and top. Structures, and every value that names no other method, are from r²SCAN+rVV10 on Γ alone, at its own lattice constant. The values of HSE06+rVV10, rev-vdW-DF2, RPBE are single points at those structures, and not their own minima or saddles. HSE06's rVV10 has our DFT code's own fitted damping. RPBE has no dispersion. Each value under energies includes the change that r²SCAN+rVV10 gave on a Γ-centred 3×3 k-mesh. The periodic cell is neutral, with one guest, and the sheet free-standing, with no substrate, metal film or field. Energies are static, with no zero-point or thermal terms, and with collinear spin and no spin–orbit coupling.", "search": "The learned potential PET-MAD-S 1.6 proposed the structures: it dropped the atom on up to ten spots of each face (or of one, where they're alike) and put it at 16 random places in the sheet, all within 2.8 Å of the defect's middle, and relaxed 5 ways through, of which 2 had their minima relaxed in DFT. The minima and tops given here were then relaxed in r²SCAN+rVV10, with every atom free and the cell fixed, the tops by a climbing elastic band. The atom was also dropped into the widest channel in r²SCAN+rVV10 itself. The path is the lowest over all those hops, which may be joined through copies by symmetry. Hops that looked far lower than the highest weren't climbed. No path was tried on which the atom stays behind in place of one of the sheet's, so a lower route may exist. The landings and the path were chosen on the coarser k-mesh. In choosing the deepest minimum, two more within 0.15 eV of the lowest were also compared on the finer one.", "lab_check": "The barriers are unchecked, as we found no measured one for a metal's passage through a known opening. Against related measurements, mostly on supported sheets or bulk crystals, r²SCAN+rVV10 missed two of our marks. Taking a top under the free atom's energy plus 0.3 eV as passable, it gave 4 of 5 reported outcomes (3 of them inferred with DFT's help), but not the only one that was blocked, Au at bilayer silica. For K on graphene it gave a binding 46% (0.46 eV) stronger, and a height just over 7% lower, than those on graphite, against marks of 25% and 7%. It met our marks on 6 bond lengths in graphene's holes (1.2% off on average; 4 are EXAFS fits of N-doped carbon powders) and on adatoms' sites and magnetism (5 of 6 right, but not Co's site).", "known_errors": "The search can miss a lower path or minimum. A second one, with other random starts and twice the effort, moved 5 of 58 random cases' barriers by over 0.1 eV: one down by 0.4 eV (53%), and four up by 8 to 14%. Another learned potential led DFT to a barrier over 0.1 eV lower in 2 of 27 (by 4 to 5%), and to such a deeper minimum in 1 of 28 (by 7% of its binding). Cells about twice as large moved 10 barriers by 0.05 eV on average (1.5% of their mean, but 45% of the smallest), and their binding energies by up to 7%, though the cases that depend most on the k-mesh weren't among them. In 4 cases VASP, on the same structures, differed by up to 0.02 eV in the barrier (at most 8%) and up to 0.13 eV in the binding energy (29% of that one).", "definitions": "A minimum counts if the guest has pulled none of the sheet's atoms from its place and lies within 3.6 Å of the defect's axis, or else only where no other was found. A landing is the lowest such one that an atom dropped from that side relaxed into, which can lie within the sheet, or at which the proposed paths stopped at over 2.1 Å from the middle on that side, if the way from there has the same top. A barrier is the path's top over that landing, so it leaves out the energy to get away again afterwards. The binding energy is the free atom's and the empty sheet's, less that of the deepest minimum that counts, which needn't lie on the path. A height is over the sheet's middle plane, as that lies about the atom. The solid metal is fcc Al.", "empty_sheet": {"cell": "Hf16Se31", "unstrained_lattice_constant_A": 3.755, "faces_are_alike": false, "widest_straight_channel_radius_to_the_nuclei_A": 2.09, "cell_moment_muB": {"r²SCAN+rVV10": 0.0, "HSE06+rVV10": 0.0, "rev-vdW-DF2": 0.0, "RPBE": 0.0}, "highest_filled_and_lowest_empty_level_from_the_upper_vacuum_eV": {"r²SCAN+rVV10": [-4.99, -4.84], "HSE06+rVV10": [-5.04, -4.71]}, "about": "This is the lowest form that was found from starts near the plain cut. One whose atoms have hopped to other sites could be lower.", "largest_move_as_the_opening_relaxed_A": 0.43}, "free_atom_moment_muB": {"r²SCAN+rVV10": 1.0, "HSE06+rVV10": 1.0, "rev-vdW-DF2": 1.0, "RPBE": 1.0}, "outcome": "In r²SCAN+rVV10 the cell's moment is 1 μB at the upper landing and 3 at the top, so the barrier assumes that the spin changes freely on the way.", "energies": {"barrier_from_above_eV": {"r²SCAN+rVV10": 1.6, "HSE06+rVV10": 1.72, "rev-vdW-DF2": 1.58, "RPBE": 1.4}, "barrier_from_below_eV": {"r²SCAN+rVV10": 1.0, "HSE06+rVV10": 1.16, "rev-vdW-DF2": 1.27, "RPBE": 1.09}, "binding_energy_eV": {"r²SCAN+rVV10": 2.63, "HSE06+rVV10": 2.66, "rev-vdW-DF2": 2.45, "RPBE": 2.08}, "top_over_the_free_atom_eV": {"r²SCAN+rVV10": -1.03, "HSE06+rVV10": -0.93, "rev-vdW-DF2": -0.88, "RPBE": -0.68}, "deepest_minimum_over_the_solid_metal_eV": {"r²SCAN+rVV10": 1.1}, "top_over_the_solid_metal_eV": {"r²SCAN+rVV10": 2.7}, "deepest_minimum_over_an_adatom_on_the_perfect_sheet_eV": {"r²SCAN+rVV10": -0.37, "HSE06+rVV10": -0.33, "rev-vdW-DF2": -0.07, "RPBE": -0.1}, "top_over_an_adatom_on_the_perfect_sheet_eV": {"r²SCAN+rVV10": 1.24, "HSE06+rVV10": 1.39, "rev-vdW-DF2": 1.51, "RPBE": 1.3}}, "agreement": {"barrier_from_above": "The 4 functionals span 0.32 eV (20% of r²SCAN+rVV10's value), and agree on the sign.", "binding_energy": "The 4 functionals span 0.58 eV (22% of r²SCAN+rVV10's value), and agree on the sign.", "top_over_the_free_atom": "The 4 functionals span 0.35 eV (34% of r²SCAN+rVV10's value), and agree on the sign."}, "rates": {"about": "log₁₀ of the passages a second of an atom at the upper landing, by Arrhenius's law with an assumed, and not calculated, attempt frequency of 10¹³ per second. It leaves out getting away on the far side, and the atom's leaving by easier ways.", "at_100_C": {"r²SCAN+rVV10": -8.6, "HSE06+rVV10": -10.2, "rev-vdW-DF2": -8.3, "RPBE": -5.9, "spread_in_decades": 4.3}, "at_400_C": {"r²SCAN+rVV10": 1.0, "HSE06+rVV10": 0.1, "rev-vdW-DF2": 1.2, "RPBE": 2.5, "spread_in_decades": 2.4}}, "landing_from_above": {"height_A": 2.13, "nearest_neighbours_A": {"Se": [2.58, 2.58], "Hf": [3.01, 3.01]}, "guest_hirshfeld_moment_muB": 0.49, "guest_bader_charge_e": 0.58, "largest_move_of_a_sheet_atom_A": 0.28, "cell_moment_muB": {"r²SCAN+rVV10": 1.0, "HSE06+rVV10": 1.0, "rev-vdW-DF2": 1.0, "RPBE": 1.0}, "highest_filled_and_lowest_empty_level_from_the_upper_vacuum_eV": {"r²SCAN+rVV10": [-4.91, -4.8], "HSE06+rVV10": [-4.98, -4.71]}}, "landing_from_below": {"height_A": -3.24, "nearest_neighbours_A": {"Se": [2.74, 2.74, 2.74]}, "guest_hirshfeld_moment_muB": 0.0, "guest_bader_charge_e": 0.89, "largest_move_of_a_sheet_atom_A": 0.08, "cell_moment_muB": {"r²SCAN+rVV10": 3.0, "HSE06+rVV10": 3.0, "rev-vdW-DF2": 3.0, "RPBE": 3.0}, "about_the_moments": "On the finer k-mesh r²SCAN+rVV10 gives the cell 1.0 μB, so these moments, and the splitting of any levels, come partly from the coarser one.", "highest_filled_and_lowest_empty_level_from_the_upper_vacuum_eV": {"r²SCAN+rVV10": [-4.97, -4.86], "HSE06+rVV10": [-5.01, -4.74]}}, "top_of_the_path": {"height_A": -2.08, "nearest_neighbours_A": {"Se": [2.32, 2.32, 2.32], "Hf": [3.11, 3.11, 3.11]}, "guest_hirshfeld_moment_muB": 0.25, "guest_bader_charge_e": 1.86, "largest_move_of_a_sheet_atom_A": 0.36, "cell_moment_muB": {"r²SCAN+rVV10": 3.0, "HSE06+rVV10": 3.0, "rev-vdW-DF2": 3.0, "RPBE": 3.0}, "about_the_moments": "On the finer k-mesh r²SCAN+rVV10 gives the cell 1.22 μB, so these moments, and the splitting of any levels, come partly from the coarser one.", "highest_filled_and_lowest_empty_level_from_the_upper_vacuum_eV": {"r²SCAN+rVV10": [-5.06, -4.93], "HSE06+rVV10": [-5.11, -4.8]}, "energy_of_bending_the_sheet_alone_eV": 1.47}, "path": {"about": "From above to below, in r²SCAN+rVV10, without the finer mesh. Energies count from the landing from above, and the images' include the smearing's entropy.", "steps": [{"minimum_eV": 0.0, "height_A": 2.13, "nearest_neighbours_A": {"Se": [2.58, 2.58], "Hf": [3.01, 3.01]}}, {"hop": "climbed", "top_eV": 0.13, "images_height_A": [2.13, 2.06, 1.86, 1.67, 1.5], "images_eV": [0.0, 0.0, 0.08, 0.13, 0.13], "images_cell_moment_muB": [1.0, 3.0, 3.0, 3.0, 3.0]}, {"minimum_eV": 0.13, "height_A": 1.5, "nearest_neighbours_A": {"Se": [2.5, 2.5], "Hf": [2.83, 2.83]}}, {"hop": "climbed", "top_eV": 1.33, "images_height_A": [1.5, 1.26, 0.92, 0.37, -0.3, -0.95, -1.42], "images_eV": [0.13, 0.33, 0.65, 1.04, 1.33, 1.13, 0.94], "images_cell_moment_muB": [3.0, 3.0, 1.0, 1.0, 1.0, 3.0, 3.0]}, {"minimum_eV": 0.94, "height_A": -1.42, "nearest_neighbours_A": {"Se": [2.33, 2.33, 2.33], "Hf": [2.8, 2.8, 2.8]}}, {"hop": "climbed", "top_eV": 1.47, "images_height_A": [-1.42, -2.08, -2.57, -2.94, -3.24], "images_eV": [0.94, 1.47, 1.13, 0.75, 0.45], "images_cell_moment_muB": [3.0, 3.0, 3.0, 3.0, 1.0]}, {"minimum_eV": 0.44, "height_A": -3.24, "nearest_neighbours_A": {"Se": [2.74, 2.74, 2.74]}}], "crosses_this_far_from_the_axis_A": 0.0, "higher_paths_tops_eV": [1.71]}, "structures": {"about": "Cartesian positions in Å, from r²SCAN+rVV10, of the guest and of 24 of the sheet's atoms about its way.", "cell": [[15.019, 0.0, 0.0], [-7.51, 13.007, 0.0], [0.0, 0.0, 17.0]], "empty": ["Hf -2.17 1.26 -0.26", "Se -1.81 -1.05 -1.49", "Se -1.87 3.17 1.50", "Se -3.93 2.27 -1.70", "Hf 0.00 -2.51 -0.26", "Se 1.81 -3.20 1.50", "Se 0.00 -4.53 -1.70", "Hf 2.18 1.26 -0.26", "Se 3.68 0.04 1.50", "Se 1.81 -1.05 -1.49", "Hf 0.00 4.35 0.00", "Se 1.87 3.17 1.50", "Se 0.00 2.10 -1.49", "Se -1.89 5.42 -1.53", "Hf 3.77 -2.18 0.00", "Se 3.75 -4.35 -1.53", "Se 5.64 -1.08 -1.53", "Se 3.93 2.27 -1.70", "Se 1.89 5.42 -1.53", "Se -3.68 0.04 1.50", "Se -5.64 -1.08 -1.53", "Hf -3.77 -2.18 0.00", "Se -1.81 -3.20 1.50", "Se -3.75 -4.35 -1.53"], "landing_from_above": ["Al 1.17 -0.67 1.96", "Hf -2.09 1.21 -0.20", "Se -1.86 -1.04 -1.60", "Se -1.84 3.15 1.54", "Se -3.90 2.25 -1.58", "Hf 0.01 -2.29 -0.31", "Se 1.85 -3.13 1.55", "Se 0.02 -4.48 -1.61", "Hf 1.99 1.13 -0.31", "Se 3.63 -0.04 1.55", "Se 1.94 -1.12 -1.73", "Hf 0.00 4.36 -0.01", "Se 1.83 3.09 1.48", "Se -0.03 2.13 -1.60", "Se -1.92 5.40 -1.52", "Hf 3.78 -2.18 -0.12", "Se 3.76 -4.40 -1.58", "Se 5.69 -1.06 -1.58", "Se 3.89 2.22 -1.61", "Se 1.91 5.40 -1.54", "Se -3.65 0.02 1.54", "Se -5.63 -1.04 -1.52", "Hf -3.78 -2.18 -0.01", "Se -1.76 -3.13 1.48", "Se -3.73 -4.35 -1.54"], "landing_from_below": ["Al 0.00 0.00 -3.29", "Hf -2.18 1.26 -0.19", "Se -1.79 -1.03 -1.50", "Se -1.85 3.18 1.52", "Se -3.91 2.26 -1.66", "Hf 0.00 -2.52 -0.19", "Se 1.83 -3.19 1.51", "Se 0.00 -4.52 -1.66", "Hf 2.18 1.26 -0.19", "Se 3.68 0.01 1.51", "Se 1.79 -1.03 -1.50", "Hf 0.00 4.43 0.01", "Se 1.85 3.18 1.52", "Se 0.00 2.07 -1.50", "Se -1.90 5.41 -1.56", "Hf 3.84 -2.22 0.00", "Se 3.74 -4.35 -1.57", "Se 5.63 -1.06 -1.57", "Se 3.91 2.26 -1.66", "Se 1.90 5.41 -1.56", "Se -3.68 0.01 1.52", "Se -5.63 -1.06 -1.57", "Hf -3.84 -2.22 0.00", "Se -1.83 -3.19 1.51", "Se -3.74 -4.35 -1.57"], "top_of_the_path": ["Al 0.00 0.00 -2.21", "Hf -2.02 1.16 -0.15", "Se -1.98 -1.14 -1.79", "Se -1.82 3.15 1.52", "Se -3.81 2.20 -1.61", "Hf 0.00 -2.33 -0.14", "Se 1.82 -3.15 1.52", "Se 0.00 -4.40 -1.61", "Hf 2.02 1.16 -0.14", "Se 3.64 0.00 1.52", "Se 1.98 -1.14 -1.79", "Hf 0.00 4.45 0.04", "Se 1.82 3.15 1.52", "Se 0.00 2.29 -1.79", "Se -1.89 5.42 -1.54", "Hf 3.86 -2.23 0.03", "Se 3.74 -4.35 -1.54", "Se 5.64 -1.07 -1.54", "Se 3.81 2.20 -1.61", "Se 1.89 5.42 -1.54", "Se -3.64 0.00 1.52", "Se -5.64 -1.07 -1.54", "Hf -3.86 -2.23 0.04", "Se -1.82 -3.15 1.52", "Se -3.74 -4.35 -1.54"]}, "run_times": ["relaxation with r²SCAN+rVV10 in our DFT code (3 atoms): 8 s on 8 vCPUs (AMD EPYC).", "starting structures, relaxed by the learned potential PET-MAD-S 1.6 (47 atoms): 27 s on 4 vCPUs (AMD EPYC).", "r²SCAN+rVV10 relaxations in our DFT code, with searches for lower electronic states, 31 runs (47 to 48 atoms): 92 to 695 s each on 16 vCPUs (AMD EPYC, Intel Xeon).", "a search for resting places and paths, by the learned potential PET-MAD-S 1.6 (48 atoms): 331 s on 8 vCPUs (AMD EPYC).", "r²SCAN+rVV10 climbing elastic band in our DFT code, with a search for lower electronic states at its top, 7 runs (48 atoms): 999 to 5,270 s each on 16 vCPUs (AMD EPYC, Intel Xeon).", "single points in our DFT code, with searches for lower electronic states, by r²SCAN+rVV10, rev-vdW-DF2, RPBE, 7 runs (1 to 48 atoms): 148 to 2,009 s each on 16 vCPUs (AMD EPYC, Intel Xeon, Intel Xeon 6975P-C).", "HSE06+rVV10 single point in our DFT code, started from r²SCAN+rVV10's, with searches for lower electronic states, 5 runs (1 to 48 atoms): 21 to 72 s each on one H200.", "single points in our DFT code, with searches for lower electronic states, by r²SCAN+rVV10 (47 atoms): 373 s on 16 vCPUs (Intel Xeon).", "r²SCAN+rVV10 relaxation of the solid metal in our DFT code (1 atoms): 6 s on 8 vCPUs (AMD EPYC)."]}